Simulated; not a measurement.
{"formula": "Sr4Sb2O", "space_group": "I4/mmm", "property": "spin–orbit splittings at the band edges", "method": {"name": "r²SCAN with spin–orbit coupling", "program": "dft", "known_error": "In our tests on 11 semiconductors with no atom heavier than tellurium, r²SCAN's split-off energies were typically 5% under the measured ones (in Carrier and Wei, arXiv:cond-mat/0403409), while its gaps are usually too narrow, and its spin splittings have had only one test against measurement (Sakano et al., arXiv:1205.3005)."}, "notes": ["The bands, and so the gap, were made self-consistent with spin–orbit coupling, with no atom moved.", "The crystal has an inversion, which with time reversal keeps every level twofold, so no band's spins are split.", "Coordinates of k are in the reciprocal axes of the conventional cell.", "The remaining notes are on the crystal's structure and ground state.", "The gap in r²SCAN+rVV10 is typically 20 to 30% too narrow, by our tests.", "With spin–orbit coupling a gap in r²SCAN+rVV10 is usually too narrow, so it needn't be nearer the real one than the gap without."], "structure": {"cell": {"a": 4.957, "c": 17.209}, "sites": [["Sr", "4c", 0, 0.5, 0], ["Sr", "4e", 0, 0, 0.1681], ["Sb", "4e", 0, 0, 0.362], ["O", "2a", 0, 0, 0]], "relaxed_in": "r²SCAN+rVV10", "starting_structure": "a calculated one from the Materials Project"}, "values": {"r²SCAN_gap_without_the_coupling_eV": 1.32, "r²SCAN_gap_with_the_coupling_eV": 1.15, "valence_top_at": "Γ", "conduction_bottom_at": "zone-boundary point k = (0, 0, 1)", "valence_split_off_energy_eV": 0.55, "valence_spin_splitting_meV": 0, "valence_spin_splitting_coefficient_α_eV_Å": 0, "conduction_spin_splitting_meV": 0, "conduction_spin_splitting_coefficient_α_eV_Å": 0}, "ground_state": {"method": "r²SCAN+rVV10", "program": "dft", "energy_above_hull_meV_per_atom": 0, "magnetic_order": "none"}, "notes_on_the_results": {"notes": ["Without the coupling, the valence edge at Γ has three levels within 68 meV. With it, the second pair of levels there lies 39 meV lower than the first, and the third 573 meV lower. That fits one threefold level which the crystal field has split, with a split-off energy of 550 meV, though the levels' orbitals weren't examined.", "Without the coupling, the conduction edge isn't a threefold level that lies clear of the other bands, so it gets no split-off energy."]}, "run_times": {"this_property": ["r²SCAN single point, 2 runs (7 atoms): 6 s (75 k-points) and 12 s (243 k-points) on 4 vCPUs (AMD EPYC).", "r²SCAN single point with band energies, 6 runs (7 atoms, 75 k-points): from 6 s (bands at 6 k-points) to 11 s (bands at 50 k-points) on 4 vCPUs (AMD EPYC), summing to 49 s.", "r²SCAN+SOC single point with band energies (7 atoms, 75 k-points, with a search for the band edges over many further k-points): 10 s on 16 vCPUs (AMD EPYC).", "Together these used 7.1 vCPU-minutes."]}}